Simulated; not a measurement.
{"formula": "Ca2Rh3IrSb4", "space_group": "P-4m2", "property": "orbital make-up of the electronic states", "method": {"name": "r²SCAN, with Löwdin's projections of the states", "program": "our DFT code", "known_error": "In our tests on 61 crystals, our DFT code and VASP agreed within 0.05 eV on a centre and 1 point on a share nine times in ten, but another choice of orbitals often changes a share by 10 to 60% of itself, and typically moves a centre by 0.1 eV, or by 0.3 for an early metal's d and 0.7 for a metal's p."}, "notes": ["Our DFT code projects the states on free atoms' orbitals, made orthogonal by Löwdin's method, and our own script averages over energy, so counts and shares are approximate.", "A shell's centre is the mean energy of the middle 80% of its filled states, over all its element's atoms, and its marks are the means around their 10% and 90% points. Its count includes its share of the bonds, so a formally empty shell has one too.", "Energies are from the Fermi level, and states are counted down to −12 eV, or −17 for Sb 5s and Sb 5p. A shell may have gaps between its marks, so its centre is a mean and needn't be a level. Weight in a distant band can pull a mark far out, and the centre too.", "Densities of states are of both spins, and are converged to about 5%, except beside narrow peaks and in dips. Those at the Fermi level are averaged over about 0.1 eV, so beside a steep edge they take in its tail.", "The rest of the states lies in shells that aren't named, such as most elements' outer s, or in no orbital, as between the atoms. Most metals' empty p shells aren't projected on, so their neighbours' counts and shares take in part of that weight.", "The empty d shell of Ca is projected on for the shares, and not for the counts.", "The d shell of Ca is wide enough to take in part of the neighbours' states, so its weight at the Fermi level can be too high.", "These states are calculated without spin–orbit coupling, which would split Ir 5d and Sb 5p."], "caution": "The crystal's structure or ground state is in some doubt; see the notes after the results.", "structure": {"cell": {"a": 4.433, "c": 10.78}, "sites": [["Ca", "2g", 0, 0.5, 0.2453], ["Rh", "1a", 0, 0, 0], ["Rh", "2g", 0, 0.5, 0.6282], ["Ir", "1b", 0.5, 0.5, 0], ["Sb", "1c", 0.5, 0.5, 0.5], ["Sb", "1d", 0, 0, 0.5], ["Sb", "2g", 0, 0.5, 0.8665]], "relaxed_in": "r²SCAN", "starting_structure": "a calculated one from the Alexandria database"}, "values": {"filled_shells": {"Rh 4d": {"electrons_per_atom": 8.6, "centre_eV": -2.79, "lower_mark_eV": -4.9, "upper_mark_eV": -1.2}, "Ir 5d": {"electrons_per_atom": 8.3, "centre_eV": -2.97, "lower_mark_eV": -5.0, "upper_mark_eV": -1.3}, "Sb 5s": {"electrons_per_atom": 1.6, "centre_eV": -10.34, "lower_mark_eV": -11.8, "upper_mark_eV": -5.0}, "Sb 5p": {"electrons_per_atom": 3.5, "centre_eV": -4.09, "lower_mark_eV": -6.3, "upper_mark_eV": -0.9}}, "states_at_the_fermi_level_per_eV_per_atom": 0.54, "mean_states_per_eV_per_atom_in_ranges_from_the_fermi_level": {"−1.5 to 0 eV": 0.52, "−0.3 to 0 eV": 0.46, "0 to 0.3 eV": 0.59, "0 to 1.5 eV": 0.47}, "shares_at_the_fermi_level_percent": {"Rh 4d": 35, "Sb 5p": 26, "Ir 5d": 15, "Ca 3d": 12, "Sb 5s": 5, "the rest": 7}, "states_at_the_fermi_level_per_eV_per_atom_of_its_element": {"Ca 3d": 0.31, "Rh 4d": 0.63, "Ir 5d": 0.83, "Sb 5s": 0.065, "Sb 5p": 0.35}}, "ground_state": {"method": "r²SCAN", "program": "our DFT code", "energy_above_hull_meV_per_atom": 66, "magnetic_order": "ferromagnetic", "kind_of_order_is_decided_in_this_method": false}, "notes_on_the_results": {"notes": ["Within 1.5 eV of the Fermi level the density of states, per eV and atom and averaged over about 0.1 eV, is highest (0.72) at the lower end of that range. Within 1.5 eV of the Fermi level it is lowest (0.24) at +1.00 eV.", "The remaining notes are on the crystal's structure and ground state.", "The magnetic order is undecided, since the lowest states are too close to rank with confidence. DFT often gives a metal weak moments that the real one lacks, so this one's may not be real."]}, "run_times": {"this_property": ["Our DFT code, r²SCAN single point with density of states, 2 runs (10 atoms, 256 k-points, 1,350-point k-mesh for the density of states, spin-polarised): 2.3 to 2.8 min each on 16 vCPUs (Intel Xeon).", "Of these, the runs added for the analysis of the shells (methods run: r²SCAN) used 37 vCPU-minutes.", "Of these, the runs added for the analysis of the Fermi level (methods run: r²SCAN) used 45 vCPU-minutes.", "A calculation may also rest on runs that weren't added for it."]}}